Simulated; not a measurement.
{"material": "Ni₃Si on ZnSe(001)", "family": "metallic compounds on III–V and II–VI semiconductors", "design": {"semiconductor": "ZnSe", "face": "(001)", "contact": "Ni3Si"}, "name": "Ni₃Si on ZnSe(001)", "semiconductor": "ZnSe", "semiconductor_face": "(001)", "contact": "Ni3Si", "contact_structure": "Cu₃Au type", "contact_space_group": "Pm-3m", "spin": "none, so any magnetic order is left out", "terminating_element": null, "segregated_element": null, "method": "Periodic cells of alternating semiconductor and contact, each with two interfaces and its own orientation of the contact, which takes the strain. The learned potential PET-MAD chose each cell's endings and arrangement. Our DFT code then relaxed all but the semiconductor's middle in r²SCAN (PAW, 480 eV). A barrier joins r²SCAN's Fermi level to the bulk's HSE06 band edges through the electrostatic potential in that middle, with spin–orbit coupling in the valence edge. It and the interface energy are means of the cell's two interfaces. The interface energy is against the bulk semiconductor and the strained contact, whose strain energy is the learned potential's, at the chemical potentials given, which are in the middle of any range that is left free, and against the pure element for any added atoms. That with no reservoir has each cell at the potentials that favour it least, of those that the two crystals allow. A relaxation has settled once its forces are under 0.12 eV/Å and the next step promises under 0.03 eV, or once they are under 0.35 eV/Å and two steps have gained under 0.03 eV.", "check_against_measurements": {"summary": "This method failed its comparison with measurements on such contacts. Against 47 published barriers of cleanly laid contacts on III–V crystals, nearly all pure metals and two on an antimony-covered face, it was 0.30 eV off (root mean square), and 0.19 eV too low on average. The difference between two contacts on one crystal was 0.22 eV off, which is worse than the 0.17 eV of predicting none, though the difference between two semiconductors under one metal did beat that. These compounds, the ordered alloys and interface energies are unchecked. So these values are this method's, and aren't known to be a real contact's.", "properties": {}}, "notes": ["with one cell, the barrier is that of the arrangement found, and another search could give a different one", "every interface is clean and at 0 K; the search lets the outer 3 to 4 Å of each crystal mix, which for a reactive metal can take up most or all of the contact, as that may be only 11 Å thick", "the search is short and can miss the lowest arrangement, and the barriers have no image lowering or band bending", "the k-mesh is shifted to leave out the zone's centre, so states at a band's very edge aren't sampled; a negative barrier means that the Fermi level lies in the band, and its size is rough", "VASP supplied the band edges' small steps from the k-mesh to the true extrema, and the spin–orbit shift", "the comparison with measurements above has no II–VI crystal; in a separate one, electron barriers on ZnS, ZnTe and CdTe were nearly 0.4 eV too low"], "caution": "Some of these results are doubtful; see the notes after them.", "electron_barrier_eV": 0.92, "hole_barrier_eV": 1.37, "hse06_band_gap_eV": 2.29, "interface_energy_J_per_m2": 1.17, "interface_energy_with_no_reservoir_J_per_m2": 2.06, "values_are": "means over the cells", "cells_without_a_result": 0, "barrier_standard_error_eV": 0.4, "barrier_standard_error_is": "from the difference between a cell's two interfaces", "chemical_potentials_against_the_elements_eV": {"Zn": -0.85, "Se": -0.85, "Ni": -0.29, "Si": -0.87}, "cells": [{"contact_face": "(100)", "contact_strains_percent": [3.5, 3.5], "area_angstrom2": 64.2, "formula": "Ni70Se36Si20Zn31", "electron_barrier_eV": 0.92, "hole_barrier_eV": 1.37, "interface_energy_J_per_m2": 1.17, "rough_electron_barriers_at_the_semiconductors_upper_and_lower_faces_from_the_field_in_its_middle_eV": [1.32, 0.52], "k_mesh": [4, 4, 1], "largest_force_eV_per_angstrom": 0.046, "relaxation_settled": true, "thickest_mixed_layer_angstrom": 0.0, "contact_atoms": 90, "contact_atoms_over_3.6_angstrom_from_the_semiconductors": 59, "structure_from_the_learned_potential": {"lattice_angstrom": [[8.015, 0.0, 0.0], [0.0, 8.015, 0.0], [2.135, 1.315, 39.344]], "species": ["Ni", "Ni", "Ni", "Ni", "Ni", "Si", "Si", "Si", "Si", "Si", "Ni", "Ni", "Ni", "Ni", "Ni", "Ni", "Ni", "Ni", "Ni", "Ni", "Se", "Se", "Se", "Se", "Zn", "Zn", "Zn", "Zn", "Se", "Se", "Se", "Se", "Zn", "Zn", "Zn", "Zn", "Se", "Se", "Se", "Se", "Zn", "Zn", "Zn", "Zn", "Se", "Se", "Se", "Se", "Zn", "Zn", "Zn", "Zn", "Se", "Se", "Se", "Se", "Zn", "Zn", "Zn", "Zn", "Se", "Se", "Se", "Se", "Zn", "Zn", "Zn", "Zn", "Se", "Se", "Se", "Se", "Zn", "Zn", "Zn", "Zn", "Se", "Se", "Se", "Se", "Zn", "Zn", "Zn", "Se", "Se", "Se", "Se", "Ni", "Ni", "Ni", "Ni", "Ni", "Ni", "Ni", "Ni", "Ni", "Ni", "Si", "Si", "Si", "Si", "Si", "Ni", "Ni", "Ni", "Ni", "Ni", "Ni", "Ni", "Ni", "Ni", "Ni", "Ni", "Ni", "Ni", "Ni", "Ni", "Ni", "Ni", "Ni", "Ni", "Ni", "Si", "Si", "Si", "Si", "Si", "Ni", "Ni", "Ni", "Ni", "Ni", "Ni", "Ni", "Ni", "Ni", "Ni", "Ni", "Ni", "Ni", "Ni", "Ni", "Si", "Si", "Si", "Si", "Si", "Ni", "Ni", "Ni", "Ni", "Ni", "Ni", "Ni", "Ni", "Ni", "Ni"], "cartesian_positions_angstrom": [[5.973, 7.493, -14.704], [1.213, 1.12, -14.664], [7.619, 4.27, -14.66], [2.767, 5.851, -14.654], [4.334, 2.726, -14.654], [6.781, 1.898, -14.639], [0.382, 6.688, -14.635], [3.577, 0.285, -14.631], [5.177, 5.09, -14.623], [1.989, 3.488, -14.618], [7.535, 0.284, -13.093], [6.79, 5.938, -13.068], [5.188, 1.041, -13.071], [4.44, 6.712, -13.058], [1.966, 7.505, -13.03], [5.98, 3.492, -13.024], [0.359, 2.693, -12.984], [1.19, 5.089, -12.961], [2.766, 1.861, -12.951], [3.586, 4.275, -12.922], [2.908, 6.016, -11.511], [7.504, 4.422, -11.491], [0.985, 0.987, -11.484], [4.494, 2.524, -11.458], [6.024, 7.488, -11.299], [1.942, 3.394, -11.048], [5.72, 2.182, -9.285], [2.204, 6.072, -9.134], [6.042, 7.958, -8.723], [1.97, 3.821, -8.581], [5.95, 4.327, -8.484], [2.063, 0.232, -8.449], [0.042, 8.017, -7.12], [4.036, 7.983, -7.088], [7.911, 3.998, -7.098], [4.045, 3.972, -7.056], [4.002, 5.997, -5.673], [4.025, 1.976, -5.672], [0.006, 6.019, -5.701], [-0.019, 2.001, -5.695], [6.011, 2.004, -4.25], [6.011, 6.011, -4.25], [2.004, 2.004, -4.25], [2.004, 6.011, -4.25], [6.011, 4.007, -2.834], [6.011, 8.014, -2.834], [2.004, 4.007, -2.834], [2.004, 8.014, -2.834], [0.0, 8.014, -1.417], [0.0, 4.007, -1.417], [4.007, 8.014, -1.417], [4.007, 4.007, -1.417], [0.0, 2.004, 0.0], [0.0, 6.011, 0.0], [4.007, 2.004, 0.0], [4.007, 6.011, 0.0], [2.004, 6.011, 1.417], [2.004, 2.004, 1.417], [6.011, 6.011, 1.417], [6.011, 2.004, 1.417], [2.004, 8.014, 2.834], [2.004, 4.007, 2.834], [6.011, 8.014, 2.834], [6.011, 4.007, 2.834], [4.007, 4.007, 4.25], [4.007, 8.014, 4.25], [0.0, 4.007, 4.25], [0.0, 0.0, 4.25], [4.024, 5.989, 5.679], [4.037, 2.023, 5.665], [-0.026, 6.005, 5.677], [-0.006, 2.005, 5.651], [2.013, 1.957, 7.06], [2.002, 5.994, 7.088], [6.039, 1.98, 7.097], [6.008, 6.071, 7.134], [1.655, 3.962, 8.428], [5.896, 0.042, 8.523], [2.29, 7.988, 8.487], [6.003, 4.016, 8.744], [0.101, 0.162, 9.149], [3.753, 3.678, 9.316], [6.528, 4.048, 11.249], [3.421, 2.456, 11.514], [1.64, 5.611, 11.548], [4.916, 7.092, 11.552], [0.068, 0.863, 11.567], [4.139, 0.799, 13.015], [1.719, 1.626, 13.01], [6.509, 8.002, 13.031], [2.514, 4.012, 13.029], [0.068, 4.797, 13.039], [7.29, 2.458, 13.032], [3.301, 6.4, 13.06], [0.901, 7.221, 13.055], [4.956, 3.23, 13.057], [5.732, 5.569, 13.068], [0.898, 3.208, 14.632], [2.518, 8.034, 14.635], [5.722, 1.613, 14.638], [7.32, 6.401, 14.646], [4.121, 4.804, 14.65], [3.297, 2.39, 14.686], [0.114, 0.813, 14.686], [4.909, 7.237, 14.689], [1.708, 5.602, 14.693], [6.527, 3.997, 14.705], [7.321, 2.4, 16.353], [4.112, 0.805, 16.347], [0.909, 7.214, 16.329], [5.713, 5.615, 16.332], [2.507, 4.005, 16.334], [6.522, 8.017, 16.329], [3.312, 6.413, 16.332], [0.107, 4.807, 16.351], [4.907, 3.201, 16.337], [1.706, 1.603, 16.346], [0.107, 0.791, 18.012], [4.918, 7.212, 18.008], [1.714, 5.613, 18.008], [6.509, 4.008, 18.01], [3.308, 2.407, 18.013], [5.719, 1.602, 18.008], [2.511, 8.013, 18.006], [7.322, 6.415, 18.005], [4.113, 4.809, 18.006], [0.912, 3.204, 18.01], [7.319, 2.402, 19.678], [4.111, 0.801, 19.674], [0.906, 7.212, 19.687], [5.715, 5.612, 19.681], [2.509, 4.005, 19.684], [6.518, 8.014, 19.685], [3.309, 6.41, 19.68], [0.106, 4.807, 19.672], [4.914, 3.204, 19.684], [1.706, 1.599, 19.684], [0.106, 0.805, 21.363], [4.905, 7.218, 21.347], [1.701, 5.603, 21.351], [6.528, 4.009, 21.346], [3.314, 2.391, 21.351], [5.718, 1.6, 21.354], [2.512, 8.014, 21.358], [7.322, 6.41, 21.354], [4.114, 4.808, 21.347], [0.907, 3.205, 21.358], [7.309, 2.418, 23.033], [4.115, 0.794, 23.043], [0.908, 7.2, 23.027], [5.712, 5.612, 23.002], [2.513, 4.002, 23.013], [6.503, 8.006, 23.021], [3.309, 6.403, 23.016], [0.102, 4.809, 23.042], [4.918, 3.206, 23.004], [1.719, 1.604, 23.036]]}, "structure_relaxed_in_r2scan": {"lattice_angstrom": [[8.015, 0.0, 0.0], [0.0, 8.015, 0.0], [2.131, 1.316, 39.336]], "species": ["Ni", "Ni", "Ni", "Ni", "Ni", "Si", "Si", "Si", "Si", "Si", "Ni", "Ni", "Ni", "Ni", "Ni", "Ni", "Ni", "Ni", "Ni", "Ni", "Se", "Se", "Se", "Se", "Zn", "Zn", "Zn", "Zn", "Se", "Se", "Se", "Se", "Zn", "Zn", "Zn", "Zn", "Se", "Se", "Se", "Se", "Zn", "Zn", "Zn", "Zn", "Se", "Se", "Se", "Se", "Zn", "Zn", "Zn", "Zn", "Se", "Se", "Se", "Se", "Zn", "Zn", "Zn", "Zn", "Se", "Se", "Se", "Se", "Zn", "Zn", "Zn", "Zn", "Se", "Se", "Se", "Se", "Zn", "Zn", "Zn", "Zn", "Se", "Se", "Se", "Se", "Zn", "Zn", "Zn", "Se", "Se", "Se", "Se", "Ni", "Ni", "Ni", "Ni", "Ni", "Ni", "Ni", "Ni", "Ni", "Ni", "Si", "Si", "Si", "Si", "Si", "Ni", "Ni", "Ni", "Ni", "Ni", "Ni", "Ni", "Ni", "Ni", "Ni", "Ni", "Ni", "Ni", "Ni", "Ni", "Ni", "Ni", "Ni", "Ni", "Ni", "Si", "Si", "Si", "Si", "Si", "Ni", "Ni", "Ni", "Ni", "Ni", "Ni", "Ni", "Ni", "Ni", "Ni", "Ni", "Ni", "Ni", "Ni", "Ni", "Si", "Si", "Si", "Si", "Si", "Ni", "Ni", "Ni", "Ni", "Ni", "Ni", "Ni", "Ni", "Ni", "Ni"], "cartesian_positions_angstrom": [[5.978, 7.488, -14.703], [1.22, 1.133, -14.662], [7.63, 4.279, -14.655], [2.78, 5.839, -14.652], [4.328, 2.74, -14.65], [6.789, 1.902, -14.646], [0.38, 6.686, -14.644], [3.583, 0.29, -14.644], [5.178, 5.096, -14.635], [1.994, 3.491, -14.619], [7.545, 0.29, -13.097], [6.798, 5.944, -13.059], [5.192, 1.049, -13.082], [4.45, 6.713, -13.052], [1.972, 7.5, -13.041], [5.991, 3.497, -13.023], [0.373, 2.71, -12.966], [1.207, 5.089, -12.941], [2.761, 1.867, -12.934], [3.585, 4.266, -12.89], [2.938, 6.042, -11.513], [7.484, 4.45, -11.492], [0.99, 0.964, -11.504], [4.515, 2.513, -11.471], [6.024, 7.507, -11.314], [1.941, 3.407, -11.075], [5.722, 2.162, -9.294], [2.193, 6.074, -9.149], [6.033, 7.927, -8.724], [1.965, 3.82, -8.575], [5.953, 4.31, -8.476], [2.056, 0.237, -8.448], [0.037, 8.013, -7.125], [4.033, 7.976, -7.092], [7.908, 3.991, -7.089], [4.041, 3.967, -7.052], [4.002, 5.993, -5.665], [4.024, 1.969, -5.665], [0.003, 6.017, -5.691], [-0.018, 1.994, -5.683], [6.011, 2.004, -4.25], [6.011, 6.011, -4.25], [2.004, 2.004, -4.25], [2.004, 6.011, -4.25], [6.011, 4.007, -2.834], [6.011, 8.014, -2.834], [2.004, 4.007, -2.834], [2.004, 8.014, -2.834], [0.0, 8.014, -1.417], [0.0, 4.007, -1.417], [4.007, 8.014, -1.417], [4.007, 4.007, -1.417], [0.0, 2.004, 0.0], [0.0, 6.011, 0.0], [4.007, 2.004, 0.0], [4.007, 6.011, 0.0], [2.004, 6.011, 1.417], [2.004, 2.004, 1.417], [6.011, 6.011, 1.417], [6.011, 2.004, 1.417], [2.004, 8.014, 2.834], [2.004, 4.007, 2.834], [6.011, 8.014, 2.834], [6.011, 4.007, 2.834], [4.007, 4.007, 4.25], [4.007, 8.014, 4.25], [0.0, 4.007, 4.25], [0.0, 0.0, 4.25], [4.026, 5.989, 5.668], [4.043, 2.021, 5.657], [-0.021, 6.005, 5.67], [-0.003, 2.004, 5.643], [2.018, 1.954, 7.056], [2.008, 5.992, 7.089], [6.044, 1.969, 7.1], [6.009, 6.065, 7.133], [1.676, 3.959, 8.43], [5.883, 0.029, 8.53], [2.293, 7.988, 8.488], [6.043, 4.006, 8.743], [0.097, 0.152, 9.126], [3.785, 3.676, 9.295], [6.508, 4.034, 11.257], [3.422, 2.448, 11.526], [1.625, 5.614, 11.563], [4.917, 7.108, 11.586], [0.065, 0.885, 11.568], [4.138, 0.8, 13.01], [1.721, 1.633, 12.99], [6.515, 8.007, 13.027], [2.511, 4.018, 13.008], [0.065, 4.801, 13.022], [7.289, 2.459, 13.016], [3.29, 6.405, 13.054], [0.894, 7.233, 13.041], [4.945, 3.228, 13.058], [5.726, 5.575, 13.065], [0.892, 3.212, 14.645], [2.511, 8.04, 14.644], [5.722, 1.618, 14.651], [7.315, 6.397, 14.654], [4.115, 4.803, 14.656], [3.281, 2.393, 14.687], [0.119, 0.828, 14.686], [4.906, 7.246, 14.687], [1.698, 5.601, 14.688], [6.532, 3.996, 14.701], [7.322, 2.406, 16.361], [4.109, 0.809, 16.345], [0.908, 7.217, 16.318], [5.709, 5.616, 16.323], [2.505, 4.011, 16.331], [6.521, 8.021, 16.32], [3.31, 6.419, 16.321], [0.102, 4.815, 16.357], [4.907, 3.204, 16.328], [1.705, 1.604, 16.353], [0.103, 0.781, 18.013], [4.92, 7.214, 18.004], [1.718, 5.625, 18.005], [6.497, 4.016, 18.007], [3.309, 2.417, 18.01], [5.716, 1.604, 18.014], [2.504, 8.013, 18.014], [7.317, 6.421, 18.012], [4.111, 4.812, 18.012], [0.91, 3.208, 18.015], [7.318, 2.404, 19.671], [4.11, 0.806, 19.668], [0.907, 7.214, 19.698], [5.714, 5.618, 19.688], [2.509, 4.007, 19.683], [6.516, 8.017, 19.693], [3.309, 6.413, 19.682], [0.106, 4.812, 19.662], [4.914, 3.209, 19.69], [1.704, 1.604, 19.681], [0.106, 0.817, 21.369], [4.894, 7.23, 21.351], [1.7, 5.597, 21.355], [6.538, 4.012, 21.347], [3.312, 2.39, 21.356], [5.714, 1.604, 21.347], [2.512, 8.02, 21.35], [7.322, 6.409, 21.346], [4.109, 4.811, 21.338], [0.903, 3.209, 21.348], [7.311, 2.423, 23.041], [4.115, 0.798, 23.058], [0.908, 7.203, 23.02], [5.713, 5.615, 22.992], [2.513, 4.005, 23.017], [6.503, 8.011, 23.016], [3.308, 6.41, 23.018], [0.103, 4.813, 23.055], [4.92, 3.212, 23.001], [1.718, 1.608, 23.04]]}}], "notes_on_the_results": {"notes": ["in cell 1 the two interfaces together are rich in the semiconductor's anions, as the search could choose among a face's endings and add atoms; a real contact with fewer to draw on could have another barrier", "the search could add or remove atoms at the chemical potentials given, as if from a reservoir, and the interface energy includes what that gained; had the two crystals been their only source, with pure elements left over, the same cells would give 2.06 J/m², or less if those elements reacted in turn", "the calculated gap is 0.2 to 0.4 eV narrower than the measured one"]}, "run_times": ["structure search with the learned potential PET-MAD, 2 runs (157 to 220 atoms): 996 to 1,609 s each on 16 vCPUs (AMD EPYC).", "r²SCAN relaxation in our DFT code (157 atoms): 406 s on 16 vCPUs (Intel Xeon).", "r²SCAN single point in our DFT code (157 atoms): 2,192 s on 16 vCPUs (AMD EPYC)."]}